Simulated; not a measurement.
{"defect": "a vacancy of O", "place": "4.3 Å from the electrode's outer plane at interface 2, in the monoclinic HfO₂", "stack": "monoclinic HfO₂(001) between Ti₃AlC(001) electrodes", "series": ["A vacancy of O (4-fold in the interior), in a stack of monoclinic HfO₂(001) between Ti₃AlC(001) electrodes, by its depth"], "model": "The clean cell has 276 atoms and an area of 132 Å², with sides of 11.5 and 11.6 Å. It repeats the electrode and the oxide with no vacuum, so it's a shorted capacitor with two interfaces, whose outer planes of metal are 18.8 Å apart. The electrode is 5 atomic planes of cubic antiperovskite Ti₃AlC(001), ending in its planes of Ti and Al, as a stand-in for TiAlC. It's strained by −1.7% and −3.0% in the plane, to fit the oxide, which has r²SCAN's lattice. The oxide has its exact formula, with no further oxygen for the electrode. From interface 1 to 2, its planes of 10 cations have 10, 20, 20, 20, 20, 20 and 10 O atoms before, between and after them. The learned potential PET-MAD annealed its faces from 2200 K, with springs that kept the electrode whole and the layers from mixing. r²SCAN took the lowest of 2 such stacks, tried 14 local disturbances on it (none of the last round lowered it by over 0.06 eV), and relaxed its atoms and period. It is one model, and a real interface has many structures.", "method": "Plane-wave PAW DFT, with waves that fade out about a cutoff of 510 eV and end at 561, a shifted 2×2×1 k-mesh and 0.2 eV of Gaussian smearing, extrapolated to none. The meta-GGA r²SCAN and the screened hybrid HSE06 each relaxed all the atoms, and the meta-GGA LAK is a single point on r²SCAN's structures. Each functional's last run had a search for lower electronic states, and a free spin unless a note says otherwise. A hybrid gives the oxide the widest gap of these, and is the least suited to the metal. The learned potential PET-MAD relaxed 11 starts at this site. r²SCAN relaxed 3 of the resulting forms and the unrelaxed site, and then the lowest with its ions moved as for a higher and a lower charge. HSE06 began from r²SCAN's lowest, from any near rival of another charge, from the unrelaxed site, and with those moves if a level lay near the Fermi level. Before r²SCAN's lowest form was chosen, another learned potential relaxed 64 distortions of the best so far, which gave no new form to try. The lattice is the clean stack's. Every formation energy includes r²SCAN's step to a 4×4×1 mesh, which is +0.00 eV. The oxide's band edges are its bulk's in the same functional, lined up by the potential at its inner atoms. The cell is neutral, so any charge on the defect comes from the electrodes, whose Fermi level sets it. Every value is for this cell's 7.5 × 10¹³ defects per cm², with no correction to a lone defect. Inside the oxide that density favours smaller charges, lowers a positive defect's levels and raises a negative one's. No value has vibrations or temperature.", "known_errors": "Against 10 measured barriers for electrons, in stacks with stoichiometric interfaces, HSE06 was 1.34 eV off on average (42% of their size), mostly too low. That failed our check, as it did no better between like cases than predicting no change. Against 8 measured barriers for electrons, in stacks with oxidised interfaces, HSE06 was 0.80 eV off on average (25% of their size), mostly too low. That failed our check, as it did no better between like cases than predicting no change. A defect's shift of the barrier had the measured sign in 9 of 9 cases in HSE06, as a median over sites, though 7 of those medians were under 0.1 eV. No formation energy or size of a shift was checked. Where this model's barriers differ from a real gate's, a defect inside the oxide can take another charge there, and its energy differs by about its charge times that. In r²SCAN, doubling the cell's area (at one k-point) lowered the formation energies of charged defects inside the oxide by 0.07 to 0.21 eV in HfO₂ (four cases, averaging 3.5% of their mean size) and by 0.4 to 0.5 eV in SiO₂ (three, 23%). It moved two in amorphous Al₂O₃ by −0.1 and +0.7 eV, the second of which had rebuilt the small cell's glass, and two at an interface by up to 0.06 eV. A harder search, from other random starts, agreed within 0.02 eV in 22 of 23 sampled cases, and lowered one O vacancy in a glass by 1.4 eV (23%). Both used only PET-MAD. Further starts from another learned potential lowered 5 of 50 cases by over 0.1 eV, by a median of 0.4 eV (19%) and up to 4.8, and the method says whether this case had those. No search annealed, so a lower form can still be missed, above all in a glass.", "notes": ["With a free spin HSE06 makes a false magnet of this electrode (0.12 μB on its average atom), which its values here include.", "In LAK the spins of far atoms differ from the clean stack's, which adds noise to that energy.", "In HSE06, LAK and r²SCAN the program warned that some Bader basins are unstable, as they can be in a metal, so those atoms' charges are less sure."], "conventions": "A formation energy exchanges atoms with O₂ molecules. Edges and peaks count from the Fermi level, and the near atoms' places from the defect, with z rising through the oxide from interface 1 to 2. The barrier runs from the Fermi level to the oxide's conduction edge, and HSE06's is for its own relaxed stack. The bands' shift fades towards a far electrode because the two are shorted. The barrier's shift follows that of the bands back to the nearer interface, and a positive one raises the electrode's effective work function. A peak is one in the density of Kohn–Sham states on the oxide's atoms near the defect, between −5 and +2.8 eV, and isn't a charge transition level. An orbital of both spins that lay wholly on those atoms would count as two states. The energy of moving this site's O atom elsewhere is the vacancy's formation energy plus that of the O in its new place, in a separate cell with r²SCAN's structure, so the two don't interact. A negative scavenging energy means that the electrode's interior would take it. An O that is added at the interface often takes another's site and pushes that one along it or into the oxide, so its energy depends on this model's structure.", "the_site_in_the_clean_stack_in_r²SCAN": [{"atom": "O245", "bonds_angstrom": ["Hf 2.12", "Hf 2.18", "Hf 2.21", "Hf 2.27"], "bader_charge": -1.39}], "formation_energy_eV": {"HSE06": 6.3, "LAK": 6.53, "r²SCAN": 6.57}, "scavenging_energies_eV": {"between the electrode's inner atoms": {"HSE06": 2.31, "LAK": 2.69, "r²SCAN": 2.41}, "in a vacancy of C that the electrode already has": {"HSE06": 1.03, "LAK": 1.37, "r²SCAN": 0.94}}, "moving_its_O_to_the_nearer_interface_eV": {"HSE06": 0.99, "LAK": 1.3, "r²SCAN": 1.18}, "electron_barrier_of_the_clean_interface_eV": {"HSE06": 0.81, "LAK": 0.7, "r²SCAN": 0.58}, "shift_of_that_barrier_eV": {"HSE06": 0.02, "LAK": 0.0, "r²SCAN": 0.0}, "agreement_of_the_functionals": {"formation_energy": "the same sign in all, with a spread of 0.27 eV, or 4% of its mean size", "shift_of_the_barrier": "within 0.02 eV of zero in all, with a spread of 0.02 eV"}, "relaxed_structure": {"HSE06": {"bonds_angstrom": {"Hf230": {"O239": 2.05, "O224": 2.09, "O209": 2.11, "O220": 2.16, "O250": 2.19, "O216": 2.26}, "Hf236": {"O226": 2.04, "O237": 2.09, "O251": 2.14, "O256": 2.14, "O221": 2.19, "O216": 2.23}, "Hf266": {"O271": 2.03, "O256": 2.06, "O275": 2.08, "O250": 2.09, "O269": 2.23}, "Hf260": {"O275": 2.03, "O270": 2.04, "O254": 2.09, "O240": 2.13, "O251": 2.18}}, "distances_across_the_vacancy_angstrom": {"Hf266–Hf260": {"now": 3.41, "clean": 3.38}, "Hf236–Hf266": {"now": 3.38, "clean": 3.42}, "Hf230–Hf266": {"now": 3.39, "clean": 3.43}, "Hf230–Hf236": {"now": 3.42, "clean": 3.46}, "Hf236–Hf260": {"now": 3.59, "clean": 3.54}, "Hf230–Hf260": {"now": 4.12, "clean": 4.08}}, "largest_move_of_a_host_atom_angstrom": {"within 5 Å": 0.06, "beyond": 0.04}, "near_atoms_angstrom": {"Hf230": [1.22, 1.05, -1.35], "Hf236": [-1.92, -0.23, -0.92], "Hf266": [-0.4, 1.41, 1.61], "Hf260": [0.29, -1.92, 1.34], "O256": [-2.24, 0.82, 0.92], "O251": [-1.56, -2.01, 0.2], "O250": [0.65, 2.51, 0.18], "O216": [-0.46, 0.16, -2.56], "O275": [-0.01, -0.37, 2.62], "O224": [2.09, -0.81, -1.72], "O254": [2.27, -1.47, 0.87], "O240": [0.7, -3.28, -0.25], "O226": [-2.41, 1.57, -1.75], "O239": [2.94, 1.66, -0.39], "O269": [1.54, 1.99, 2.55], "O221": [-2.01, -1.89, -2.35], "O220": [0.33, 2.73, -2.39], "O237": [-3.96, -0.5, -0.52], "O271": [-1.32, 3.11, 2.2], "O270": [-0.99, -3.13, 2.36], "O209": [2.29, 1.35, -3.14]}}, "r²SCAN": {"bonds_angstrom": {"Hf230": {"O239": 2.05, "O224": 2.1, "O209": 2.11, "O220": 2.17, "O250": 2.19, "O216": 2.26}, "Hf236": {"O226": 2.04, "O237": 2.09, "O251": 2.14, "O256": 2.14, "O221": 2.19, "O216": 2.23}, "Hf266": {"O271": 2.03, "O256": 2.05, "O250": 2.08, "O275": 2.1, "O269": 2.23}, "Hf260": {"O275": 2.03, "O270": 2.05, "O254": 2.08, "O240": 2.13, "O251": 2.18}}, "distances_across_the_vacancy_angstrom": {"Hf266–Hf260": {"now": 3.39, "clean": 3.38}, "Hf236–Hf266": {"now": 3.36, "clean": 3.41}, "Hf230–Hf266": {"now": 3.37, "clean": 3.42}, "Hf230–Hf236": {"now": 3.42, "clean": 3.47}, "Hf236–Hf260": {"now": 3.57, "clean": 3.53}, "Hf230–Hf260": {"now": 4.08, "clean": 4.06}}, "largest_move_of_a_host_atom_angstrom": {"within 5 Å": 0.07, "beyond": 0.05}}}, "other_minima_without_the_electronic_search": {"r²SCAN": [{"eV_higher": 0.04, "spin_in_the_oxide_muB": 0.6}]}, "electrons": {"HSE06": {"oxide_edges_nearest_the_defect_in_the_clean_stack_eV": {"valence": -4.86, "conduction": 0.82}, "those_edges_as_the_layer_of_defects_shifts_them_eV": {"valence": -4.85, "conduction": 0.84}, "peaks_that_it_adds_in_that_gap": [{"eV": -2.06, "state": "filled", "states_on_the_near_atoms": 1.3, "mostly_on": ["Hf266", "Hf230", "Hf236", "Hf260"]}], "bader_electrons_gained_by_the_electrode": -0.03, "bader_charges": {"Hf230": 2.45, "Hf236": 2.4, "Hf266": 2.26, "Hf260": 2.34}, "their_changes_from_the_clean_stack": {"Hf230": -0.32, "Hf236": -0.38, "Hf266": -0.35, "Hf260": -0.2}, "spin_on_the_near_atoms_muB": 0.08, "shift_of_the_oxide's_bands_eV_by_distance_from_that_interface": {"4 Å": 0.01, "7 Å": 0.01, "10 Å": 0.01, "13 Å": 0.01, "15 Å": 0.0}}, "LAK": {"oxide_edges_nearest_the_defect_in_the_clean_stack_eV": {"valence": -4.1, "conduction": 0.7}, "those_edges_as_the_layer_of_defects_shifts_them_eV": {"valence": -4.1, "conduction": 0.71}, "peaks_that_it_adds_in_that_gap": [{"eV": -1.78, "state": "filled", "states_on_the_near_atoms": 1.4, "mostly_on": ["Hf266", "Hf230", "Hf236", "Hf260"]}], "bader_electrons_gained_by_the_electrode": -0.03, "bader_charges": {"Hf230": 2.47, "Hf236": 2.43, "Hf266": 2.21, "Hf260": 2.33}, "their_changes_from_the_clean_stack": {"Hf230": -0.31, "Hf236": -0.35, "Hf266": -0.37, "Hf260": -0.21}, "spin_on_the_near_atoms_muB": 0.08, "shift_of_the_oxide's_bands_eV_by_distance_from_that_interface": {"4 Å": 0.0, "7 Å": 0.0, "10 Å": 0.0, "13 Å": 0.0, "15 Å": 0.0}}, "r²SCAN": {"oxide_edges_nearest_the_defect_in_the_clean_stack_eV": {"valence": -4.01, "conduction": 0.57}, "those_edges_as_the_layer_of_defects_shifts_them_eV": {"valence": -4.0, "conduction": 0.58}, "peaks_that_it_adds_in_that_gap": [{"eV": -1.67, "state": "filled", "states_on_the_near_atoms": 1.4, "mostly_on": ["Hf266", "Hf230", "Hf236", "Hf260"]}], "bader_electrons_gained_by_the_electrode": -0.04, "bader_charges": {"Hf230": 2.41, "Hf236": 2.38, "Hf266": 2.08, "Hf260": 2.25}, "their_changes_from_the_clean_stack": {"Hf230": -0.32, "Hf236": -0.35, "Hf266": -0.45, "Hf260": -0.23}, "spin_on_the_near_atoms_muB": 0.08, "shift_of_the_oxide's_bands_eV_by_distance_from_that_interface": {"4 Å": 0.01, "7 Å": 0.0, "10 Å": 0.0, "13 Å": 0.0, "15 Å": 0.0}}}, "run_times": ["search of the defect's forms with the learned potential PET-MAD, 5 runs (275 to 277 atoms): 159 to 555 s each on 16 vCPUs (AMD EPYC).", "relaxation with r²SCAN (276 atoms): 187 s on 16 vCPUs (AMD EPYC).", "single point with r²SCAN, 8 runs (275 to 277 atoms): 1,720 to 5,071 s each on 32 vCPUs (AMD EPYC, AMD EPYC 9755).", "relaxation with r²SCAN, 25 runs (275 to 277 atoms): 949 to 4,577 s each on 32 vCPUs (AMD EPYC, AMD EPYC 9755, Intel Xeon).", "relaxations with a learned potential, and not DFT, 5 runs (275 to 277 atoms): 9 to 15 s each on one shared H100.", "single point with r²SCAN, 4 runs (275 to 277 atoms): 71 to 109 s each on one H200.", "single point with r²SCAN (275 atoms): 4,156 s on 60 vCPUs (Intel Xeon).", "single point with HSE06, 5 runs (276 to 277 atoms): 95 to 821 s each on one H200.", "relaxation with HSE06 (276 atoms): 247 s on one H200.", "relaxation with HSE06, 4 runs (275 atoms): 4,366 to 5,460 s each on 60 vCPUs (AMD EPYC, Intel Xeon).", "single point with HSE06, 3 runs (275 to 277 atoms): 108 to 466 s each on one H100.", "single point with LAK, 7 runs (275 to 277 atoms): 1,757 to 6,363 s each on 32 vCPUs (AMD EPYC, AMD EPYC 9755).", "survey of an interstitial's places with the learned potential PET-MAD, 2 runs (277 atoms): 99 to 183 s each on 16 vCPUs (AMD EPYC).", "single point with PBEsol, 5 runs (275 to 277 atoms): 1,294 to 3,371 s each on 32 vCPUs (AMD EPYC, Intel Xeon).", "single point with r²SCAN (276 atoms): 71 s on one H100."]}